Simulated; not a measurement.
{"formula": "Bi6WO12", "space_group": "R-3", "property": "infrared spectrum", "method": {"name": "r²SCAN, from the harmonic vibrations at Γ and the Born charges", "program": "dft", "known_error": "In our tests of r²SCAN on 200 measured infrared and Raman lines of 41 crystals, half of the frequencies were within 1.6% and nine in ten within 7%, soft ones worst, but no intensity was compared with a measurement."}, "notes": ["By symmetry, the optical modes are 9Ag + 9Eg, seen in Raman spectra alone; and 9Au + 9Eu, seen in infrared spectra alone.", "The lines are at their harmonic, transverse frequencies. Stability away from Γ wasn't calculated. Intensities are areas, averaged over directions and for a mole of the formula as it's written. A relative one has the largest as 100, and is null where symmetry forbids the line. Brackets give the direction of the field that is absorbed. Only the main shares of the kinetic energy are given. A line with no motion named may still stretch bonds.", "The values leave out spin–orbit coupling.", "The remaining notes are on the crystal's structure and ground state.", "With spin–orbit coupling a gap in r²SCAN is usually too narrow, so it needn't be nearer the real one than the gap without."], "values": {"infrared_active_lines": 18, "strongest_line_cm-1": 579, "its_intensity_km_per_mol": 6240, "total_intensity_km_per_mol": 27718, "highest_polar_longitudinal_frequency_cm-1": 689, "lines": [{"frequency_cm-1": 64, "symmetry": "Eu (⊥ c)", "relative_intensity": 2, "raman_active": false, "kinetic_energy": "Bi 82%"}, {"frequency_cm-1": 68, "symmetry": "Ag", "relative_intensity": null, "raman_active": true, "kinetic_energy": "Bi 96%"}, {"frequency_cm-1": 71, "symmetry": "Eg", "relative_intensity": null, "raman_active": true, "kinetic_energy": "Bi 94%"}, {"frequency_cm-1": 77, "symmetry": "Au (∥ c)", "relative_intensity": 3, "raman_active": false, "kinetic_energy": "Bi 94%"}, {"frequency_cm-1": 94, "symmetry": "Eu (⊥ c)", "relative_intensity": 21, "raman_active": false, "kinetic_energy": "O 49%, W 27%, Bi 25%"}, {"frequency_cm-1": 95, "symmetry": "Eg", "relative_intensity": null, "raman_active": true, "kinetic_energy": "Bi 95%"}, {"frequency_cm-1": 96, "symmetry": "Ag", "relative_intensity": null, "raman_active": true, "kinetic_energy": "Bi 95%"}, {"frequency_cm-1": 112, "symmetry": "Au (∥ c)", "relative_intensity": 71, "raman_active": false, "kinetic_energy": "O 82%, Bi 18%"}, {"frequency_cm-1": 127, "symmetry": "Eu (⊥ c)", "relative_intensity": 3, "raman_active": false, "kinetic_energy": "Bi 89%"}, {"frequency_cm-1": 135, "symmetry": "Eg", "relative_intensity": null, "raman_active": true, "kinetic_energy": "Bi 82%, O 18%"}, {"frequency_cm-1": 142, "symmetry": "Au (∥ c)", "relative_intensity": 4, "raman_active": false, "kinetic_energy": "Bi 72%, W 16%"}, {"frequency_cm-1": 144, "symmetry": "Ag", "relative_intensity": null, "raman_active": true, "kinetic_energy": "Bi 70%, O 30%"}, {"frequency_cm-1": 159, "symmetry": "Ag", "relative_intensity": null, "raman_active": true, "kinetic_energy": "O 69%, Bi 31%"}, {"frequency_cm-1": 185, "symmetry": "Au (∥ c)", "relative_intensity": 0, "raman_active": false, "kinetic_energy": "O 67%, W 27%"}, {"frequency_cm-1": 199, "symmetry": "Eg", "relative_intensity": null, "raman_active": true, "kinetic_energy": "O 93%"}, {"frequency_cm-1": 201, "symmetry": "Au (∥ c)", "relative_intensity": 9, "raman_active": false, "kinetic_energy": "O 45%, W 29%, Bi 26%"}, {"frequency_cm-1": 224, "symmetry": "Eg", "relative_intensity": null, "raman_active": true, "kinetic_energy": "O 91%"}, {"frequency_cm-1": 232, "symmetry": "Eu (⊥ c)", "relative_intensity": 50, "raman_active": false, "kinetic_energy": "O 92%"}, {"frequency_cm-1": 255, "symmetry": "Eu (⊥ c)", "relative_intensity": 11, "raman_active": false, "kinetic_energy": "O 89%"}, {"frequency_cm-1": 259, "symmetry": "Au (∥ c)", "relative_intensity": 34, "raman_active": false, "kinetic_energy": "O 86%"}, {"frequency_cm-1": 276, "symmetry": "Eu (⊥ c)", "relative_intensity": 76, "raman_active": false, "kinetic_energy": "O 56%, W 36%"}, {"frequency_cm-1": 280, "symmetry": "Eg", "relative_intensity": null, "raman_active": true, "kinetic_energy": "O 89%"}, {"frequency_cm-1": 308, "symmetry": "Eu (⊥ c)", "relative_intensity": 5, "raman_active": false, "kinetic_energy": "O 93%"}, {"frequency_cm-1": 310, "symmetry": "Ag", "relative_intensity": null, "raman_active": true, "kinetic_energy": "O 96%"}, {"frequency_cm-1": 343, "symmetry": "Ag", "relative_intensity": null, "raman_active": true, "kinetic_energy": "O 99%"}, {"frequency_cm-1": 377, "symmetry": "Eg", "relative_intensity": null, "raman_active": true, "kinetic_energy": "O 100%"}, {"frequency_cm-1": 393, "symmetry": "Au (∥ c)", "relative_intensity": 1, "raman_active": false, "kinetic_energy": "O 99%"}, {"frequency_cm-1": 405, "symmetry": "Ag", "relative_intensity": null, "raman_active": true, "kinetic_energy": "O 100%"}, {"frequency_cm-1": 482, "symmetry": "Au (∥ c)", "relative_intensity": 6, "raman_active": false, "kinetic_energy": "O 98%"}, {"frequency_cm-1": 483, "symmetry": "Ag", "relative_intensity": null, "raman_active": true, "kinetic_energy": "O 98%"}, {"frequency_cm-1": 499, "symmetry": "Eu (⊥ c)", "relative_intensity": 2, "raman_active": false, "kinetic_energy": "O 99%", "motion": "stretches W–O"}, {"frequency_cm-1": 529, "symmetry": "Eg", "relative_intensity": null, "raman_active": true, "kinetic_energy": "O 99%"}, {"frequency_cm-1": 529, "symmetry": "Au (∥ c)", "relative_intensity": 47, "raman_active": false, "kinetic_energy": "O 96%", "motion": "stretches W–O"}, {"frequency_cm-1": 579, "symmetry": "Eu (⊥ c)", "relative_intensity": 100, "raman_active": false, "kinetic_energy": "O 98%"}, {"frequency_cm-1": 617, "symmetry": "Eg", "relative_intensity": null, "raman_active": true, "kinetic_energy": "O 98%"}, {"frequency_cm-1": 813, "symmetry": "Ag", "relative_intensity": null, "raman_active": true, "kinetic_energy": "O 100%", "motion": "stretches W–O"}]}, "structure": {"cell": {"a": 10.446, "c": 9.353}, "sites": [["Bi", "18f", 0.0466, 0.2374, 0.6599], ["W", "3a", 0, 0, 0], ["O", "18f", 0.0409, 0.1686, 0.8835], ["O", "18f", 0.0393, 0.1994, 0.3861]], "relaxed_in": "r²SCAN", "starting_structure": "a calculated one from the Alexandria database"}, "ground_state": {"method": "r²SCAN", "program": "dft", "energy_above_hull_meV_per_atom": 13, "magnetic_order": "none"}, "notes_on_the_results": {"notes": ["The Born charges, as means over directions and each element's atoms, are 4.45 for Bi, 9.48 for W and −3.01 for O.", "The remaining notes are on the crystal's structure and ground state.", "Without spin–orbit coupling, a wide gap in r²SCAN of an oxide of Bi is typically within about 10% of the measured edge of absorption."]}, "run_times": {"this_property": ["r²SCAN DFPT Γ-point phonons, permittivity and Born charges with their ground state (19 atoms, 54 k-points, 54-point k-mesh for the density and further k-points of its own for the field's response): 48 s on 16 vCPUs (AMD EPYC).", "r²SCAN DFPT Γ-point phonons with their ground state (19 atoms, 176 k-points): 90 s on 16 vCPUs (AMD EPYC).", "Together these used 37 vCPU-minutes."]}}